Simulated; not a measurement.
{"formula": "K2ZrGe2O6", "space_group": "C2/m", "property": "band gap", "method": {"name": "HSE06, without phonons or spin–orbit coupling, but for the values that name the coupling", "program": "dft", "known_error": "In our tests on crystals other than halides to which it gave 4 to 6 eV, HSE06 missed 14 measured band gaps by 0.4 eV on average, nearly always too narrow, and 28 edges of absorption by as much, either way."}, "notes": ["Coordinates of k are in the reciprocal axes of the conventional cell."], "values": {"band_gap_eV": 4.81, "gap_type": "indirect", "valence_top_at": "zone-boundary point k = (0, 0, 0.5)", "conduction_bottom_at": "zone-boundary point k = (1, 0, −0.5)", "least_direct_gap_eV": 4.99, "least_direct_gap_at": "zone-boundary point k = (1, 0, −0.5)", "band_gap_with_spin_orbit_eV": 4.81}, "structure": {"cell": {"a": 9.901, "b": 5.806, "c": 6.822, "beta": 121.72}, "sites": [["K", "4i", 0.209, 0, 0.6863], ["Zr", "2a", 0, 0, 0], ["Ge", "4i", 0.4519, 0, 0.2972], ["O", "4i", 0.2436, 0, 0.1324], ["O", "8j", 0.0283, 0.2521, 0.2401]], "relaxed_in": "r²SCAN", "starting_structure": "a calculated one from the Alexandria database"}, "ground_state": {"method": "r²SCAN", "program": "dft", "energy_above_hull_meV_per_atom": 15, "band_gap_eV": 3.88, "magnetic_order": "none"}, "notes_on_the_results": {"notes": ["Spin–orbit coupling doesn't change the gap in r²SCAN on this structure, and so is taken not to change HSE06's."]}, "run_times": {"this_property": ["HSE06 single point with band energies (11 atoms, 36 k-points, bands at 4 k-points): 11 s on 16 vCPUs (Intel Xeon).", "r²SCAN+SOC single point with band energies (11 atoms, 60 k-points, with a search for the band edges over many further k-points): 9 s on 16 vCPUs (AMD EPYC).", "Together these used 5.3 vCPU-minutes.", "Of these, the runs added for a study of the band edges with spin–orbit coupling (methods run: r²SCAN+SOC) used 2.4 vCPU-minutes.", "A calculation may also rest on runs that weren't added for it."]}}